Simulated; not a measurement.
{"formula": "Na3Sr(CO3)(PO4)", "space_group": "P2_1", "property": "Raman spectrum", "method": {"name": "harmonic modes at Γ, from force constants, Born charges and Raman tensors by perturbation theory in r²SCAN, with Placzek's formula for a powder's areas at 532 nm and 300 K, off resonance", "program": "The DFT code, with our own scripts for the modes, their symmetries and their areas", "known_error": "In our tests on 40 insulators, half of 110 measured Raman lines were met within 1.4%, and nine in ten within 7%; the line of largest area was the one that is measured strongest in 8 of 10 crystals (whose spectra we took from memory), and no efficiency was set against a measured one."}, "notes": ["Strongest means of largest area. Widths aren't calculated, and a narrow line may stand taller.", "Only a few kinds of bond are examined in naming a mode's motion, so it may also stretch others.", "Stability away from Γ wasn't calculated.", "The remaining notes are on the crystal's structure and ground state.", "The gap in r²SCAN is typically 20 to 30% too narrow, by our tests."], "caution": "The crystal's structure or ground state is in some doubt; see the notes after the results.", "structure": {"cell": {"a": 5.28, "b": 6.864, "c": 9.096, "beta": 91.31}, "sites": [["Na", "2a", 0.0142, 0, 0.337], ["Na", "2a", 0.0223, 0.3264, 0.0261], ["Na", "2a", 0.4892, 0.2724, 0.4688], ["Sr", "2a", 0.4704, 0.5969, 0.1803], ["C", "2a", 0.0227, 0.071, 0.6527], ["P", "2a", 0.4909, 0.5555, 0.8256], ["O", "2a", 0.0259, 0.1135, 0.7923], ["O", "2a", 0.187, 0.5735, 0.421], ["O", "2a", 0.2313, 0.0297, 0.5892], ["O", "2a", 0.357, 0.9438, 0.0544], ["O", "2a", 0.2223, 0.5892, 0.8832], ["O", "2a", 0.4734, 0.4264, 0.6871], ["O", "2a", 0.3677, 0.2452, 0.2134]], "relaxed_in": "r²SCAN", "starting_structure": "a calculated one from the Materials Project"}, "values": {"lines_allowed_by_symmetry": 75, "strongest_line_cm-1": 946, "strongest_line_percent_of_area": 26, "strongest_line_efficiency_1e-9_per_cm_per_sr": 25, "total_efficiency_1e-9_per_cm_per_sr": 95, "lines": [{"frequency_cm-1": 45, "symmetry": "B", "area_percent_of_strongest": null, "kinetic_energy_and_motion": "O 61%, Na 19%, Sr 16%"}, {"frequency_cm-1": 51, "symmetry": "A", "area_percent_of_strongest": 7, "kinetic_energy_and_motion": "O 58%, Na 27%"}, {"frequency_cm-1": 78, "symmetry": "A", "area_percent_of_strongest": 5, "kinetic_energy_and_motion": "Sr 39%, O 38%, Na 17%"}, {"frequency_cm-1": 82, "symmetry": "B", "area_percent_of_strongest": 7, "kinetic_energy_and_motion": "O 44%, Na 27%, Sr 21%"}, {"frequency_cm-1": 86, "symmetry": "A", "area_percent_of_strongest": 7, "kinetic_energy_and_motion": "O 65%, Na 20%"}, {"frequency_cm-1": 87, "symmetry": "B", "area_percent_of_strongest": 26, "kinetic_energy_and_motion": "O 44%, Na 32%, Sr 21%"}, {"frequency_cm-1": 91, "symmetry": "A", "area_percent_of_strongest": 3, "kinetic_energy_and_motion": "Na 76%"}, {"frequency_cm-1": 102, "symmetry": "B", "area_percent_of_strongest": 3, "kinetic_energy_and_motion": "Na 80%"}, {"frequency_cm-1": 103, "symmetry": "A", "area_percent_of_strongest": "<1", "kinetic_energy_and_motion": "O 34%, Sr 32%, Na 23%"}, {"frequency_cm-1": 112, "symmetry": "A", "area_percent_of_strongest": 3, "kinetic_energy_and_motion": "Na 49%, O 45%"}, {"frequency_cm-1": 116, "symmetry": "A", "area_percent_of_strongest": 4, "kinetic_energy_and_motion": "Na 58%, O 31%"}, {"frequency_cm-1": 119, "symmetry": "B", "area_percent_of_strongest": 8, "kinetic_energy_and_motion": "O 71%"}, {"frequency_cm-1": 124, "symmetry": "B", "area_percent_of_strongest": 2, "kinetic_energy_and_motion": "O 42%, Sr 30%"}, {"frequency_cm-1": 130, "symmetry": "A", "area_percent_of_strongest": 3, "kinetic_energy_and_motion": "Na 67%, O 20%"}, {"frequency_cm-1": 132, "symmetry": "B", "area_percent_of_strongest": 10, "kinetic_energy_and_motion": "O 51%, Na 37%"}, {"frequency_cm-1": 135, "symmetry": "A", "area_percent_of_strongest": 4, "kinetic_energy_and_motion": "O 50%, Sr 25%, Na 16%"}, {"frequency_cm-1": 137, "symmetry": "B", "area_percent_of_strongest": 6, "kinetic_energy_and_motion": "O 53%, Na 39%"}, {"frequency_cm-1": 139, "symmetry": "A", "area_percent_of_strongest": 3, "kinetic_energy_and_motion": "Na 48%, Sr 26%, O 24%"}, {"frequency_cm-1": 154, "symmetry": "A", "area_percent_of_strongest": "<1", "kinetic_energy_and_motion": "O 70%, Na 19%"}, {"frequency_cm-1": 154, "symmetry": "B", "area_percent_of_strongest": 5, "kinetic_energy_and_motion": "O 47%, Na 38%"}, {"frequency_cm-1": 159, "symmetry": "B", "area_percent_of_strongest": 2, "kinetic_energy_and_motion": "Na 66%, O 20%"}, {"frequency_cm-1": 162, "symmetry": "A", "area_percent_of_strongest": 3, "kinetic_energy_and_motion": "Na 45%, O 37%, Sr 15%"}, {"frequency_cm-1": 173, "symmetry": "B", "area_percent_of_strongest": 3, "kinetic_energy_and_motion": "O 48%, Na 28%, Sr 17%"}, {"frequency_cm-1": 175, "symmetry": "A", "area_percent_of_strongest": 9, "kinetic_energy_and_motion": "O 65%, Na 22%"}, {"frequency_cm-1": 180, "symmetry": "A", "area_percent_of_strongest": 2, "kinetic_energy_and_motion": "O 58%, Na 29%"}, {"frequency_cm-1": 186, "symmetry": "B", "area_percent_of_strongest": 3, "kinetic_energy_and_motion": "O 65%, Na 23%"}, {"frequency_cm-1": 189, "symmetry": "B", "area_percent_of_strongest": 6, "kinetic_energy_and_motion": "O 68%, Sr 19%"}, {"frequency_cm-1": 191, "symmetry": "B", "area_percent_of_strongest": 2, "kinetic_energy_and_motion": "Na 51%, O 35%"}, {"frequency_cm-1": 192, "symmetry": "A", "area_percent_of_strongest": 3, "kinetic_energy_and_motion": "Na 50%, O 35%"}, {"frequency_cm-1": 197, "symmetry": "B", "area_percent_of_strongest": 3, "kinetic_energy_and_motion": "O 64%, Na 23%"}, {"frequency_cm-1": 201, "symmetry": "A", "area_percent_of_strongest": 3, "kinetic_energy_and_motion": "O 72%"}, {"frequency_cm-1": 202, "symmetry": "A", "area_percent_of_strongest": 4, "kinetic_energy_and_motion": "Na 52%, O 40%"}, {"frequency_cm-1": 206, "symmetry": "A", "area_percent_of_strongest": 2, "kinetic_energy_and_motion": "O 48%, Na 24%, Sr 22%"}, {"frequency_cm-1": 216, "symmetry": "A", "area_percent_of_strongest": 1, "kinetic_energy_and_motion": "Na 48%, O 37%"}, {"frequency_cm-1": 218, "symmetry": "B", "area_percent_of_strongest": 2, "kinetic_energy_and_motion": "O 41%, Na 39%"}, {"frequency_cm-1": 219, "symmetry": "B", "area_percent_of_strongest": 2, "kinetic_energy_and_motion": "Na 47%, O 43%"}, {"frequency_cm-1": 222, "symmetry": "A", "area_percent_of_strongest": 3, "kinetic_energy_and_motion": "O 68%, Na 17%"}, {"frequency_cm-1": 230, "symmetry": "B", "area_percent_of_strongest": 1, "kinetic_energy_and_motion": "O 70%"}, {"frequency_cm-1": 231, "symmetry": "A", "area_percent_of_strongest": 2, "kinetic_energy_and_motion": "O 54%, Sr 17%, Na 16%"}, {"frequency_cm-1": 236, "symmetry": "B", "area_percent_of_strongest": "<1", "kinetic_energy_and_motion": "Na 42%, O 36%, Sr 15%"}, {"frequency_cm-1": 241, "symmetry": "A", "area_percent_of_strongest": 2, "kinetic_energy_and_motion": "Na 70%, O 23%"}, {"frequency_cm-1": 243, "symmetry": "B", "area_percent_of_strongest": "<1", "kinetic_energy_and_motion": "Na 71%, O 19%"}, {"frequency_cm-1": 254, "symmetry": "A", "area_percent_of_strongest": 1, "kinetic_energy_and_motion": "Na 66%, O 25%"}, {"frequency_cm-1": 266, "symmetry": "B", "area_percent_of_strongest": "<1", "kinetic_energy_and_motion": "Na 84%"}, {"frequency_cm-1": 272, "symmetry": "B", "area_percent_of_strongest": "<1", "kinetic_energy_and_motion": "Na 59%, O 27%"}, {"frequency_cm-1": 417, "symmetry": "B", "area_percent_of_strongest": 2, "kinetic_energy_and_motion": "O 98%; bends PO₄ groups"}, {"frequency_cm-1": 419, "symmetry": "A", "area_percent_of_strongest": 7, "kinetic_energy_and_motion": "O 99%; bends PO₄ groups"}, {"frequency_cm-1": 421, "symmetry": "A", "area_percent_of_strongest": 7, "kinetic_energy_and_motion": "O 99%; bends PO₄ groups"}, {"frequency_cm-1": 444, "symmetry": "B", "area_percent_of_strongest": "<1", "kinetic_energy_and_motion": "O 98%; bends PO₄ groups"}, {"frequency_cm-1": 559, "symmetry": "A", "area_percent_of_strongest": 4, "kinetic_energy_and_motion": "O 74%, P 25%; bends PO₄ groups"}, {"frequency_cm-1": 562, "symmetry": "B", "area_percent_of_strongest": 2, "kinetic_energy_and_motion": "O 75%, P 24%; bends PO₄ groups"}, {"frequency_cm-1": 566, "symmetry": "A", "area_percent_of_strongest": 4, "kinetic_energy_and_motion": "O 74%, P 25%; bends PO₄ groups"}, {"frequency_cm-1": 577, "symmetry": "B", "area_percent_of_strongest": 3, "kinetic_energy_and_motion": "O 75%, P 24%; bends PO₄ groups"}, {"frequency_cm-1": 583, "symmetry": "B", "area_percent_of_strongest": 2, "kinetic_energy_and_motion": "O 74%, P 24%; bends PO₄ groups"}, {"frequency_cm-1": 588, "symmetry": "A", "area_percent_of_strongest": 3, "kinetic_energy_and_motion": "O 77%, P 22%; bends PO₄ groups"}, {"frequency_cm-1": 694, "symmetry": "B", "area_percent_of_strongest": "<1", "kinetic_energy_and_motion": "O 92%; bends CO₃ groups"}, {"frequency_cm-1": 694, "symmetry": "A", "area_percent_of_strongest": 6, "kinetic_energy_and_motion": "O 92%; bends CO₃ groups"}, {"frequency_cm-1": 703, "symmetry": "B", "area_percent_of_strongest": "<1", "kinetic_energy_and_motion": "O 93%; bends CO₃ groups"}, {"frequency_cm-1": 703, "symmetry": "A", "area_percent_of_strongest": 2, "kinetic_energy_and_motion": "O 93%; bends CO₃ groups"}, {"frequency_cm-1": 862, "symmetry": "A", "area_percent_of_strongest": "<1", "kinetic_energy_and_motion": "C 79%, O 21%; bends CO₃ groups"}, {"frequency_cm-1": 864, "symmetry": "B", "area_percent_of_strongest": "<1", "kinetic_energy_and_motion": "C 79%, O 21%; bends CO₃ groups"}, {"frequency_cm-1": 946, "symmetry": "A", "area_percent_of_strongest": 100, "kinetic_energy_and_motion": "O 99%; stretches P–O symmetrically"}, {"frequency_cm-1": 947, "symmetry": "B", "area_percent_of_strongest": 7, "kinetic_energy_and_motion": "O 99%; stretches P–O symmetrically"}, {"frequency_cm-1": 1025, "symmetry": "A", "area_percent_of_strongest": 3, "kinetic_energy_and_motion": "O 58%, P 42%; stretches P–O antisymmetrically"}, {"frequency_cm-1": 1037, "symmetry": "A", "area_percent_of_strongest": 7, "kinetic_energy_and_motion": "O 57%, P 42%; stretches P–O antisymmetrically"}, {"frequency_cm-1": 1042, "symmetry": "B", "area_percent_of_strongest": 2, "kinetic_energy_and_motion": "O 58%, P 42%; stretches P–O antisymmetrically"}, {"frequency_cm-1": 1051, "symmetry": "B", "area_percent_of_strongest": 1, "kinetic_energy_and_motion": "O 58%, P 42%; stretches P–O antisymmetrically"}, {"frequency_cm-1": 1059, "symmetry": "B", "area_percent_of_strongest": 1, "kinetic_energy_and_motion": "O 58%, P 42%; stretches P–O antisymmetrically"}, {"frequency_cm-1": 1070, "symmetry": "A", "area_percent_of_strongest": 23, "kinetic_energy_and_motion": "O 80%, P 18%; stretches C–O symmetrically"}, {"frequency_cm-1": 1072, "symmetry": "B", "area_percent_of_strongest": 4, "kinetic_energy_and_motion": "O 99%; stretches C–O symmetrically"}, {"frequency_cm-1": 1076, "symmetry": "A", "area_percent_of_strongest": 27, "kinetic_energy_and_motion": "O 76%, P 24%; stretches P–O antisymmetrically"}, {"frequency_cm-1": 1420, "symmetry": "B", "area_percent_of_strongest": "<1", "kinetic_energy_and_motion": "C 72%, O 28%; stretches C–O antisymmetrically"}, {"frequency_cm-1": 1445, "symmetry": "A", "area_percent_of_strongest": "<1", "kinetic_energy_and_motion": "C 72%, O 28%; stretches C–O antisymmetrically"}, {"frequency_cm-1": 1462, "symmetry": "A", "area_percent_of_strongest": "<1", "kinetic_energy_and_motion": "C 72%, O 28%; stretches C–O antisymmetrically"}, {"frequency_cm-1": 1479, "symmetry": "B", "area_percent_of_strongest": "<1", "kinetic_energy_and_motion": "C 73%, O 27%; stretches C–O antisymmetrically"}], "optical_modes_by_where_symmetry_allows_them": {"Raman and infrared": "38A + 37B"}, "mean_electronic_permittivity": 2.42}, "ground_state": {"method": "r²SCAN", "program": "dft", "energy_above_hull_meV_per_atom": 10, "magnetic_order": "none"}, "notes_on_the_results": {"notes": ["Its lines under 50 cm⁻¹ aren't counted among the strongest, in the shares or in the efficiencies. They lie close to the laser's own line, and their areas go nearly as the inverse square of an unsure frequency. As calculated, and in percent of the strongest line above 50 cm⁻¹, the area is 2 at 45 cm⁻¹.", "In the vibration at 946 cm⁻¹, with the largest move of an atom taken as 0.1 Å, the first-order changes of length include +0.07 to +0.11 Å for P–O (1.54 to 1.55 Å long), −0.08 to 0.00 Å for Na–O (2.25 to 2.64 Å long, and changing most at 2.25) and −0.07 to 0.00 Å for Sr–O (2.49 to 2.98 Å long, and changing most at 2.49).", "For the three strongest lines above 50 cm⁻¹, the sites with at least 15% of the kinetic energy are: O7 (35%), O5 (24%), O4 (21%) and O6 (19%) in the A line at 946 cm⁻¹; P (24%), O6 (19%) and O3 (15%) in the A line at 1076 cm⁻¹; Na1 (29%) and Sr (21%) in the B line at 87 cm⁻¹. An element's sites are numbered in the structure's order.", "Polar modes are given at their transverse frequencies, with only the Raman area that is scattered within about 15 cm⁻¹ of those. Their longitudinal and oblique waves scatter at other frequencies, up to 1535 cm⁻¹, and are left out of the lines, the total and the shares.", "The remaining notes are on the crystal's structure and ground state.", "The crystal's relaxation moved far from the starting structure.", "Learned potentials relaxed some other structures of this formula and put them higher, and DFT didn't calculate them, so one may still be lower."]}, "run_times": {"this_property": ["r²SCAN DFPT Γ-point phonons, permittivity and Born charges with their ground state (26 atoms, 36 k-points, further k-points of its own for the field's response): 59 s on 16 vCPUs (AMD EPYC).", "r²SCAN DFPT Raman tensors and χ⁽²⁾ with their ground state (26 atoms, 18 k-points, 36-point k-mesh for the density and further k-points of its own for the field's response): 90 s on 16 vCPUs (AMD EPYC).", "Together these used 40 vCPU-minutes."]}}